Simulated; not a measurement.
{"step": "CH2CC* → CHCC* + H*", "face": "Ru(10-15)", "about": "Part of a network of reactions for the thermal atomic layer deposition of Ru on itself. The slab was cut from the crystal at rev-vdW-DF2's lattice (a = 2.711, c = 4.276 Å), and is 7.2 Å thick, with its lowest 50% of atoms held. It has narrow (0001) terraces, between steps of both close-packed sorts. In rev-vdW-DF2's tests of this slab with Cl, CO and an adatom, a finer k-mesh than the energies' moved an energy of adsorption by up to 0.01 eV (0.6%), a wider cell (where the site was the same) by 0.01 eV (0.6%), and more held layers by 0.13 eV (7.0%), where the percentages are of those energies' mean size.", "method": "Plane-wave PAW DFT in our DFT code. rev-vdW-DF2 made the structures and vibrations, from starts that learned potentials proposed, and r²SCAN+rVV10, optB88-vdW and RPBE are single points on those structures. optB88-vdW is close kin to rev-vdW-DF2, so their agreement shows little, and RPBE has no dispersion, so it binds large fragments too weakly. A star marks what is adsorbed. Each fragment is alone in its cell on a clean face, where a film that grows is crowded and rough. Energies are electronic, with no zero-point energy unless they say so. The slab is Ru80, with its lowest 40 atoms held, in a cell of 1.35 nm² by 22.5 Å, with a dipole correction. Its k-mesh is 2×2 shifted for structures and 3×3 for energies, which are extrapolated from a Gaussian smearing of 0.2 eV. Each energy had a search for lower electronic states. rev-vdW-DF2's also tested for a magnet, and the other methods have spin only where it found one. Wavenumbers are with the slab held still, so by the reduced mass the stretch of a bond to one of its atoms is too low, by up to about half where that atom is much the lighter. Reactants and products are each at their lowest found, and apart, from runs that aren't among those timed here. Atoms count as bonded within 1.22 times the sum of their covalent radii plus 0.1 Å, and hollows of different stacking aren't told apart.", "search": "The learned potential PET-MAD began 18 scans and 40 guesses with the bonds half made, and refined the lowest, which it also tried at 24 other places. Another learned potential climbed from 32 copies of the lowest tops. DFT tried 2 of the lowest paths, and a lower one may exist. Moves between sites and conformers are taken to be faster than the step. One calculator jumped between all these structures, which is the likely cause of any warning on its trajectory's energy.", "known_errors": ["Against 15 barriers of small molecules on Ru, Rh, Ir and NiAl, derived from measurements (three are those of functionals that match molecular beams, one of them RPBE), the mean absolute error was 0.41 eV (46% of the mean size) in rev-vdW-DF2, 0.50 (55%) in r²SCAN+rVV10, 0.35 (39%) in optB88-vdW and 0.16 (18%) in RPBE. On average rev-vdW-DF2 put the 7 from the gas 0.56 eV (77%) too low, the 5 splittings on the surface 0.29 eV (31%) too low and the 3 recombinations 0.28 eV (22%) too high. In rev-vdW-DF2, 29 differences between them of over 0.2 eV (0.87 on average) were 58% off, and 86% had the right sign. So rev-vdW-DF2 missed our pass mark (0.2 eV and 25%, with differences under 50% off and 85% right in sign). RPBE met it. Trends between faces are barely tested. No measured case had a halogen, a precursor or a large ligand, or was on Mo or a silicide.", "A random 162 steps were searched again on PET-MAD alone, about three times as hard and from another seed. In rev-vdW-DF2 its top was over 0.1 eV lower (about 14% of a typical barrier) in 24, and that much higher in 11. Only 10 of the lower ones were converged saddles that lead to the products, and those were at most 0.5 eV lower.", "As a test of the program alone, VASP made r²SCAN+rVV10 single points on the same structures for 1099 steps of smaller fragments without spin. Its barriers differed from our DFT code's by a mean 0.004 eV (0.6% of their mean size), and by at most 0.03."], "outcome": "The top is a saddle that was converged on DFT's forces, with a negative curvature along its mode. DFT relaxations from its two sides gave the structures before and after it. Those could stop at 0.05 eV/Å, so either may be a shelf and no true minimum.", "top_above_the_reactants_eV": {"rev-vdW-DF2": 0.85, "r²SCAN+rVV10": 0.86, "optB88-vdW": 0.94, "RPBE": 0.93, "range": "0.09 eV, 10% of their mean size (0.09 eV without RPBE)"}, "reaction_energy_eV": {"rev-vdW-DF2": 0.16, "r²SCAN+rVV10": 0.1, "optB88-vdW": 0.21, "RPBE": 0.24, "range": "0.14 eV, 79% of their mean size (0.11 eV without RPBE)", "signs": "agree"}, "rates": {"about": "By transition-state theory, at kT/h over the highest in free energy of the top and the two sides, with no tunnelling, diffusion or count of equivalent paths. Where two fragments meet, a constant is per site, and is to be multiplied by both coverages. The adsorbate's atoms vibrate harmonically on a rigid slab, with imaginary modes and those under 50 cm⁻¹ raised to that, which understates the entropy of what is loosely bound.", "°C": [200, 300, 400], "forward": {"rev-vdW-DF2_zero_point_change_to_the_top_eV": -0.16, "rev-vdW-DF2_prefactor_over_the_top_at_300_°C_per_s": "1.3e+13", "log10_rate_constant_per_s": {"rev-vdW-DF2": [5.6, 7.0, 8.0], "r²SCAN+rVV10": [5.6, 7.0, 8.0], "optB88-vdW": [4.7, 6.3, 7.4], "RPBE": [4.9, 6.4, 7.5], "range": [0.9, 0.7, 0.6], "range_without_RPBE": [0.9, 0.7, 0.6]}}, "backward": {"rev-vdW-DF2_zero_point_change_to_the_top_eV": -0.01, "rev-vdW-DF2_prefactor_over_the_top_at_300_°C_per_s": "6.0e+12", "log10_rate_constant_per_s": {"rev-vdW-DF2": [5.4, 6.8, 7.7], "r²SCAN+rVV10": [4.8, 6.2, 7.2], "optB88-vdW": [5.0, 6.4, 7.4], "RPBE": [5.4, 6.8, 7.7], "range": [0.6, 0.6, 0.5], "range_without_RPBE": [0.6, 0.6, 0.5]}}}, "in_rev-vdW-DF2": {"apart": {"CH2CC*": "C to 3 Ru; C to 2 Ru; C to 1 Ru", "CHCC*": "C to 3 Ru; C to 2 Ru (×2)", "H*": "H to 2 Ru"}, "along_the_path": {"before": {"eV_against_the_top_on_the_structures_mesh": -0.84, "parting_C3–H4_Å": 1.09, "bonded": "C to 3 Ru; C to 2 Ru; C to 1 Ru"}, "top": {"eV_against_the_top_on_the_structures_mesh": 0.0, "parting_C3–H4_Å": 1.56, "bonded": "C to 3 Ru; C to 2 Ru (×2); H to 1 Ru"}, "after": {"eV_against_the_top_on_the_structures_mesh": -0.63, "parting_C3–H4_Å": 3.25, "bonded": "C to 3 Ru; C to 2 Ru (×2); H to 3 Ru"}}, "at_the_top": {"bonds_to_the_slab_Å": {"C1–Ru(s)": [2.0, 2.08, 2.08], "C2–Ru(s)": [2.2, 2.2], "C3–Ru(s)": [2.15, 2.18], "H4–Ru(s)": [1.68]}, "own_bonds_Å": {"C1–C2": 1.37, "C2–C3": 1.36, "C3–H5": 1.09}, "bader_charge_e": -0.87, "bader_charges_e": {"C1": -0.41, "C2": -0.33, "C3": -0.18, "H4": -0.06, "H5": 0.11}, "work_function_eV": {"clean": 4.87, "with_it": 4.71}, "d_band_centre_of_the_bonded_atoms_when_clean_eV": -1.45, "largest_move_of_a_slab_atom_Å": 0.14, "wavenumbers_cm-1": "800i 258 266 286 357 379 419 463 519 737 962 1048 1581 1828 3102", "structure_Å": "C1 0.00 0.00 -0.02; C2 1.14 0.12 0.73; C3 2.19 0.25 1.59; H4 3.30 -0.85 1.56; H5 2.26 0.40 2.66; Ru(s) 0.24 1.45 -1.50; Ru(s) 0.53 -1.36 -1.50; Ru(s) -1.89 -0.21 -0.63; Ru(s) 2.57 1.60 -0.05; Ru(s) 2.83 -1.04 -0.05"}}, "run_times": ["a search for a fragment's poses with the learned potential PET-MAD (85 atoms): 767 s on 16 vCPUs (Intel Xeon).", "a search for a step's saddles with the learned potential PET-MAD (85 atoms): 1,353 s on 16 vCPUs (Intel Xeon).", "rev-vdW-DF2 search for a saddle and its ends in our DFT code, with the learned potential PET-MAD choosing the steps (85 atoms): 1,138 s on 16 vCPUs (Intel Xeon).", "rev-vdW-DF2 relaxation of a slab in our DFT code (80 atoms): 45 s on 16 vCPUs (AMD EPYC).", "rev-vdW-DF2 single point on a slab in our DFT code, with a search for lower electronic states, 3 runs (80 to 85 atoms): 29 to 1,571 s each on 16 vCPUs (AMD EPYC, Intel Xeon).", "r²SCAN+rVV10 single point on a slab in our DFT code, with a search for lower electronic states, 2 runs (80 to 85 atoms): 156 to 786 s each on 16 vCPUs (AMD EPYC, Intel Xeon).", "optB88-vdW single point on a slab in our DFT code, with a search for lower electronic states, 2 runs (80 to 85 atoms): 54 to 202 s each on 16 vCPUs (AMD EPYC, Intel Xeon).", "RPBE single point on a slab in our DFT code, with a search for lower electronic states, 2 runs (80 to 85 atoms): 37 to 184 s each on 16 vCPUs (AMD EPYC, Intel Xeon).", "searches for saddles and their ends with a learned potential, and not DFT (85 atoms): 13 s on one shared H100.", "rev-vdW-DF2 force constants of an adsorbate by finite differences in our DFT code (85 atoms): 722 s on 16 vCPUs (AMD EPYC)."]}